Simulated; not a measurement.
{"material": "amorphous Zr₈₁Ta₁₉ oxide", "family": "optical oxide films and glasses", "design": {"base": "Zr", "second": "Ta", "second_percent": 19, "third": null, "third_percent": 0, "fourth": null, "fourth_percent": 0}, "nominal_atomic_percent": {"O": 67.69, "Ta": 6.14, "Zr": 26.17}, "method": "The learned potential PET-MAD-S 1.6 cooled 6 melts of about 99 atoms (starting temperature 3600 to 4000 K) at 80 to 270 K/ps, with its pressure corrected to DFT's, to 45% of their starting temperature, and then to 300 K in a few ps. r²SCAN+rVV10 then relaxed each glass's atoms and volume at 0 K. Springs kept the hot anions from pairing. So fast a quench leaves more disorder than a real glass has, and the composition may really crystallise or unmix. VASP then calculated the cells in r²SCAN+rVV10 at one k-point, without spin. A cell counts as relaxed if no force is over 0.15 eV/Å. A learned potential proposes how the ions follow a strain or a field, and directions in which it slides are pinned. That can leave one cell's modulus a fifth too high. The moduli are Voigt's averages, an upper bound. Neighbours are counted within 1.32 times the cation's usual distance to its three nearest anions, and their means are over the cations. The mean bond length averages each kind of bond's median. The formation energy is from the elements' crystals and molecules, whose runs had their own cutoff and k-meshes, with no correction. The electrons' responses are plain r²SCAN's. The spectrum is of independent electrons on a finer mesh, with the empty bands raised by HSE06's shift. Tauc's line is fitted where α is 30,000 to 200,000 per cm, and no gap is given where it ends well below the cells' lowest transitions. The index is at 633 nm, from ε∞ in a finite field, with that spectrum's dispersion.", "check_against_measurements": {"summary": "Against measurements on dense films and bulk glasses of oxides and oxynitrides, this method's mean error, and its root-mean-square error in a change, were: density 1% low and 5% (45 cases); Young's modulus 18% low and 21% (29 cases); index 1% high and 3% (34 cases); dielectric constant κ 3% low and 37% (76 cases); Tauc gap 13% low and 23% (31 cases, and 1 with no value). Over amorphous materials of all sorts, they were 1% high and 2% for 50 bond lengths, and 1% high and 13% for 53 coordination numbers. No formation energy or thermal conductivity was compared.", "properties": {"density": {"bar": "met", "least_change_taken_as_resolved": "12%"}, "Young's modulus": {"bar": "missed, with an error in a change of 21% (23% among films), against a bar of 11% and 64% for predicting no change", "least_change_taken_as_resolved": "26%"}, "refractive index": {"bar": "missed, with an error in a change of 4.1% among films, against a bar of 3.5% and 19% for predicting no change", "least_change_taken_as_resolved": "7%"}, "dielectric constant κ": {"bar": "missed, with an error in a change of 37% (45% among films), against a bar of 15% and 90% for predicting no change", "least_change_taken_as_resolved": "57%"}, "Tauc gap": {"bar": "missed, with an error in a change of 23%, against a bar of 9% and 39% for predicting no change", "least_change_taken_as_resolved": "26%"}, "mean bond length": {"bar": "missed, with an error in a change of 2.7% among films, against a bar of 2% and 22% for predicting no change", "least_change_taken_as_resolved": "4%"}, "mean coordination number": {"bar": "missed, with an error in a change of 13% (15% among films), against a bar of 10% and 69% for predicting no change", "least_change_taken_as_resolved": "17%"}}}, "known_limit": "In the comparison with measurements, five of nine films with much La or Zr had a calculated κ of 1.6 to 1.8 times the measured one, though two of LaLuO₃ had a third too little. So a rise in κ that comes from adding either may not be real.", "density_g_per_cm3": {"mean": 6.181, "standard_error": 0.044, "cells": 6}, "youngs_modulus_gpa": {"mean": 129.367, "standard_error": 4.766, "cells": 6}, "refractive_index": {"mean": 2.199, "standard_error": 0.009, "cells": 4}, "static_dielectric_constant": {"mean": 22.94, "standard_error": 0.486, "cells": 4}, "tauc_gap_ev": {"mean": 4.906, "standard_error": 0.057, "cells": 4}, "mean_coordination": {"mean": 6.495, "standard_error": 0.048, "cells": 6}, "mean_bond_length_angstrom": {"mean": 2.115, "standard_error": 0.003, "cells": 6}, "formation_energy_ev_per_atom": {"mean": -3.537, "standard_error": 0.007, "cells": 6}, "reuss_lower_bound_on_youngs_modulus_gpa": 106.477, "neighbours": {"O": {"Ta": {"number": 0.53, "median_distance_angstrom": 1.99}, "Zr": {"number": 2.572, "median_distance_angstrom": 2.14}}, "Ta": {"O": {"number": 5.917, "median_distance_angstrom": 1.99}}, "Zr": {"O": {"number": 6.628, "median_distance_angstrom": 2.14}}}, "spectrum": {"note": "Near and below the gap it includes the defect states that so fast a quench leaves.", "photon_energy_ev": [3.9, 4.4, 4.9, 5.4, 5.9, 6.4, 6.9, 7.4, 7.9], "epsilon_2": [0.0, 0.0, 0.049, 0.51, 1.848, 3.786, 5.297, 5.957, 6.009]}, "notes_on_the_results": {"remarks": ["2 of the 6 melts showed Bragg peaks at first, and ended amorphous only when cooled again, faster.", "HSE06's highest filled and lowest empty levels at Γ, which may be a defect's, lie 4.77, 4.69, 4.90, 4.94 eV apart in the cells. It puts the six levels on each side of the gap 1.10 eV further apart, on average, than r²SCAN does.", "Tauc's line is fitted to the cells' mean r²SCAN spectrum of independent electrons, raised by that much, where α is 30,000 to 200,000 cm⁻¹. α first reaches 10,000 cm⁻¹ at 5.05 eV and 100,000 cm⁻¹ at 5.65 eV.", "The cells' own indices are 2.226, 2.187, 2.198, 2.184, and those cells' mean density is 6.135 g/cm³."]}, "run_times": ["melt and quench on the learned potential PET-MAD-S 1.6 (with VASP's single points, to correct its pressure), 6 runs (99 atoms): 3,419 to 7,706 s each on 4 vCPUs (AMD EPYC, Intel Xeon).", "r²SCAN+rVV10 relaxation in VASP, 6 runs (99 atoms): 344 to 1,109 s each on 16 vCPUs (AMD EPYC, Intel Xeon).", "r²SCAN response to a field in VASP, 4 runs (99 atoms): 1,008 to 2,442 s each on 16 vCPUs (AMD EPYC, Intel Xeon).", "r²SCAN+rVV10 force constants in VASP, 4 runs (99 atoms): 473 to 808 s each on 16 vCPUs (AMD EPYC, Intel Xeon).", "r²SCAN+rVV10 elastic constants in VASP, 6 runs (99 atoms): 885 to 1,201 s each on 16 vCPUs (AMD EPYC, Intel Xeon).", "HSE06 levels in VASP, 4 runs (99 atoms): 168 to 422 s each on 16 vCPUs (AMD EPYC, Intel Xeon).", "r²SCAN optical spectrum in VASP, 4 runs (99 atoms): 597 to 1,136 s each on 16 vCPUs (AMD EPYC, Intel Xeon)."]}